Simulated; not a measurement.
{"formula": "TiV6W", "space_group": "Amm2", "property": "relaxed structure and formation energy", "method": {"name": "r²SCAN", "program": "dft", "known_error": "On magnetic metals in our tests, it missed measured formation enthalpies by 0.08 eV per atom and volumes by 2% on average. Its competing phases and elements may have used any of our builds. Put on one zero, their energies agreed within 0.13 meV per atom in nine of ten, but about one magnetic run in fifty ended in another state."}, "notes": ["A learned potential took the relaxation's first steps, and DFT finished it. No distortion of lower symmetry was looked for, except any that an order of spins or orbitals brings, so the crystal may be unstable against one.", "The values with spin–orbit coupling rest on a further run, with no atom moved and the spins started along c. All the others leave it out.", "The hull is built from a list of measured and predicted phases of these elements, in the same method. Most of those were relaxed by a learned potential and then loosely by DFT, which in a few left the potential's cell as it was.", "In our tests the cohesive energies of 22 transition metals missed by 0.4 eV per atom on average, and a compound carries its elements' errors in proportion.", "The states at the Fermi level are averaged over about 0.1 eV.", "A label such as V1 counts that element's sites, in the structure's order.", "The formation energy is relative to ω-Ti (lower in r²SCAN than its usual form), bcc V and bcc W.", "Our list of phases has no other structure of this formula, so none was compared.", "r²SCAN can give a metal moments that are too large, or that the real one lacks, and can choose the wrong order."], "structure": {"cell": {"a": 4.324, "b": 8.617, "c": 6.141}, "sites": [["Ti", "2a", 0, 0, 0], ["V", "2a", 0, 0, 0.5036], ["V", "2b", 0.5, 0, 0.2582], ["V", "4d", 0, 0.2457, 0.2535], ["V", "4e", 0.5, 0.2477, 1.0016], ["W", "2b", 0.5, 0, 0.7432]], "relaxed_in": "r²SCAN", "before_relaxation": {"source": "a calculated one from the Alexandria database", "space_group": "Amm2", "cell": {"a": 4.317, "b": 8.629, "c": 6.101}, "sites": [["Ti", "2a", 0, 0, 0], ["V", "2a", 0, 0, 0.4945], ["V", "2b", 0.5, 0, 0.2542], ["V", "4d", 0, 0.2459, 0.2482], ["V", "4e", 0.5, 0.2473, 0.9958], ["W", "2b", 0.5, 0, 0.7395]]}}, "values": {"formation_energy_eV_per_atom": 0.003, "energy_above_hull_meV_per_atom": 35, "cohesive_energy_eV_per_atom": 5.08, "band_gap_eV": 0.0, "states_at_fermi_level_per_eV_per_atom": 1.21, "unenhanced_sommerfeld_coefficient_mJ_per_K2_per_mol_of_atoms": 2.86, "density_g_per_cm3": 7.8, "volume_Å3_per_atom": 14.3, "magnetic_order": "antiferromagnetic", "kind_of_order_is_decided_in_this_method": true, "net_moment_μB_per_formula_unit": 0.0, "formation_energy_with_spin_orbit_eV_per_atom": 0.007, "band_gap_with_spin_orbit_eV": 0.0, "states_at_fermi_level_with_spin_orbit_per_eV_per_atom": 1.21, "dimensions_of_bonding": 3, "is_polar": true, "nearest_neighbours_Å": {"V–V": 2.62, "V–W": 2.62, "Ti–V": 2.63}, "neighbours": {"Ti": "12 V (6 at 2.63 to 2.68 and 6 at 3.04 to 3.09 Å) and 2 W at 2.68 Å", "V1": "2 W at 2.62 Å, 10 V (6 at 2.62 to 2.68 and 4 at 3.07 Å) and 2 Ti at 3.05 and 3.09 Å", "V2": "10 V (4 at 2.64, 2 at 2.65 and 4 at 3.03 Å), 2 Ti at 2.68 Å and 2 W at 2.98 and 3.16 Å", "V3": "10 V (6 at 2.62 to 2.68 and 4 at 3.03 to 3.07 Å), 2 Ti at 2.63 and 2.66 Å and 2 W at 3.08 Å", "V4": "2 W at 2.63 and 2.66 Å, 10 V (6 at 2.64 to 2.66 and 4 at 3.07 Å) and 2 Ti at 3.04 Å", "W": "12 V at 2.62 to 3.16 Å and 2 Ti at 2.68 Å"}, "lowest_mixture_of_other_formulas": [{"formula": "TiV2", "space_group": "I4/mmm", "share_of_atoms": 0.375, "formation_energy_eV_per_atom": -0.016, "structure_is_from": "Alexandria"}, {"formula": "V9W", "space_group": "P2_1/m", "share_of_atoms": 0.357, "formation_energy_eV_per_atom": -0.027, "structure_is_by_analogy": true}, {"formula": "V2W", "space_group": "P-3m1", "share_of_atoms": 0.268, "formation_energy_eV_per_atom": -0.06, "structure_is_from": "Alexandria"}], "energy_above_that_mixture_meV_per_atom": 35}, "run_times": {"relaxation_and_ground_state": ["The learned potential PET-OMat, first guess at the structure, which DFT may not use (8 atoms): 9 s on 4 vCPUs (AMD EPYC).", "r²SCAN single point (8 atoms, 90 k-points, spin-polarised): 2.6 min on 4 vCPUs (AMD EPYC).", "r²SCAN single point (8 atoms, 256 k-points, spin-polarised, light settings): 64 s on 16 vCPUs (AMD EPYC).", "r²SCAN relaxation, 7 runs (spin-polarised): from 25 s (8 atoms, 360 k-points, 7 steps) to 1.8 min (16 atoms, 384 k-points, 4 steps) on 16 vCPUs (AMD EPYC), summing to 7.9 min.", "r²SCAN single point, 28 runs (light settings): from 11 s (8 atoms, 256 k-points) to 80 s (16 atoms, 128 k-points, spin-polarised) on 4 vCPUs (AMD EPYC), summing to 19 min.", "r²SCAN single point, 12 runs (spin-polarised): from 16 s (8 atoms, 768 k-points) to 80 s (16 atoms, 144 k-points, light settings) on 16 vCPUs, summing to 7.2 min.", "r²SCAN single point with band energies (16 atoms, 384 k-points, bands at 192 k-points, spin-polarised): 78 s on 16 vCPUs (AMD EPYC).", "r²SCAN single point with density of states (16 atoms, 108 k-points, 864-point k-mesh for the density of states, spin-polarised): 44 s on 16 vCPUs (AMD EPYC).", "r²SCAN+SOC single point with density of states (16 atoms, 108 k-points, 864-point k-mesh for the density of states): 94 s on 16 vCPUs (AMD EPYC).", "Together these used 6.7 vCPU-hours."]}}